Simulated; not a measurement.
{"formula": "ZrSe2", "space_group": "P6_3mc", "property": "Seebeck coefficient against doping and temperature", "of": {"carriers": "holes"}, "method": {"name": "Boltzmann equation at a constant relaxation time, on HSE06's bands with spin–orbit coupling, as our own script fitted them to its levels and r²SCAN's", "program": "The DFT code and BoltzTraP2 26.3.1", "known_error": "In our tests on 16 doped crystals with gaps under 1 eV in r²SCAN, it missed 66 measured coefficients by 20 μV/K in the median, and nine in ten by under 70. Our checks add no k-points between the lines that a note describes, so a value can occasionally be off by several times what they show, above all where many bands cross near an edge, as in a supercell."}, "notes": ["Each mass is that of one parabolic band with as many holes and the same conductivity or Seebeck coefficient. Those are of the holes alone, and count the undoped crystal's own among them.", "The values without an axis are for grains of all orientations side by side.", "While one sign of carrier conducts, the coefficient depends on how the relaxation time changes with energy, and not on its length. The second set of values has scattering in proportion to the density of states, which in doped crystals missed measurements by more, nearly always falling short, and sometimes had the wrong sign.", "Doping only moves the Fermi level in the static crystal's bands, which is crude at 10²¹ per cm³. Phonon drag and polarons are left out, and whether the crystal can be so doped or so heated isn't calculated."], "caution": "Some of these results are doubtful; see the notes after them.", "structure": {"cell": {"a": 3.791, "c": 12.539}, "sites": [["Zr", "2b", "1/3", "2/3", 0], ["Se", "2a", 0, 0, 0.1252], ["Se", "2b", "1/3", "2/3", 0.3752]], "relaxed_in": "r²SCAN+rVV10", "starting_structure": "a calculated one from the Open Quantum Materials Database"}, "values": {"net_doping_per_cm3": [1e+18, 1e+19, 1e+20, 1e+21], "seebeck_coefficient_microvolt_per_K": {"300 K": [444, 257, 111, 29], "600 K": [563, 368, 189, 59], "900 K": [327, 423, 240, 87]}, "seebeck_coefficient_with_scattering_by_density_of_states_microvolt_per_K": {"300 K": [347, 167, 54, 14], "600 K": [473, 280, 118, 29], "900 K": [466, 348, 170, 46]}, "seebeck_coefficient_by_axis_microvolt_per_K": {"a": {"300 K": [432, 246, 106, 30], "600 K": [555, 360, 184, 62], "900 K": [261, 418, 238, 91]}, "c": {"300 K": [511, 313, 129, 25], "600 K": [592, 394, 202, 50], "900 K": [602, 440, 245, null]}}, "conductivity_over_relaxation_time_1e18_per_ohm_m_s": {"300 K": [0.072, 0.69, 6.0, 43], "600 K": [0.059, 0.59, 5.5, 42], "900 K": [0.09, 0.53, 5.0, 40]}, "conductivity_over_relaxation_time_by_axis_1e18_per_ohm_m_s": {"a": {"300 K": [0.092, 0.87, 6.9, 47], "600 K": [0.07, 0.69, 6.2, 47], "900 K": [0.11, 0.61, 5.7, 46]}, "c": {"300 K": [0.032, 0.34, 4.2, 33], "600 K": [0.038, 0.39, 4.0, 31], "900 K": [0.052, 0.37, 3.7, 29]}}, "undoped_seebeck_coefficient_microvolt_per_K": {"600 K": 41, "900 K": -3}, "undoped_seebeck_coefficient_with_scattering_by_density_of_states_microvolt_per_K": {"600 K": 653, "900 K": 405}, "undoped_seebeck_coefficient_by_axis_microvolt_per_K": {"a": {"600 K": -78, "900 K": -99}, "c": {"600 K": 883, "900 K": 636}}, "undoped_conductivity_over_relaxation_time_1e18_per_ohm_m_s": {"600 K": 0.002, "900 K": 0.071}, "undoped_conductivity_over_relaxation_time_by_axis_1e18_per_ohm_m_s": {"a": {"600 K": 0.0026, "900 K": 0.092}, "c": {"600 K": 0.00075, "900 K": 0.028}}, "undoped_carriers_of_each_sign_per_cm3": {"600 K": 1.9e+16, "900 K": 7.3e+17}, "fermi_level_below_the_valence_band_top_eV": {"300 K": [-0.06, 0.0, 0.1, 0.35], "600 K": [-0.2, -0.07, 0.07, 0.34], "900 K": [-0.33, -0.18, 0.02, 0.33]}, "conductivity_mass_in_electron_masses": {"300 K": [0.39, 0.41, 0.47, 0.66], "600 K": [0.47, 0.48, 0.51, 0.68], "900 K": [0.53, 0.54, 0.56, 0.7]}, "seebeck_mass_in_electron_masses": {"300 K": [0.68, 0.72, 0.88, 0.96], "600 K": [0.86, 0.87, 0.94, 1.0], "900 K": [0.94, 0.94, 0.97, 1.0]}, "highest_power_factor_over_relaxation_time_1e10_W_per_m_K2_s": {"300 K": 7.4, "600 K": 21, "900 K": 36}, "doping_at_that_power_factor_per_cm3": {"300 K": 1e+20, "600 K": 2e+20, "900 K": 4e+20}, "seebeck_coefficient_at_that_power_factor_microvolt_per_K": {"300 K": 99, "600 K": 134, "900 K": 148}, "with_a_coefficient_of_at_least_100_microvolt_per_K": {"highest_power_factor_over_relaxation_time_1e10_W_per_m_K2_s": {"300 K": 7.4}, "doping_at_that_power_factor_per_cm3": {"300 K": 1e+20}, "seebeck_coefficient_at_that_power_factor_microvolt_per_K": {"300 K": 100}}, "gap_of_these_bands_eV": 0.92}, "ground_state": {"method": "r²SCAN+rVV10", "program": "dft", "energy_above_hull_meV_per_atom": 6, "magnetic_order": "none"}, "notes_on_the_results": {"notes": ["The bands are r²SCAN's, corrected by a fit to HSE06's own levels at 50 k-points. Near the edges the fit misses a point that is left out of it by about 3 meV, on average.", "The bands have a gap of 0.92 eV, against a gap of 0.61 eV in r²SCAN with spin–orbit coupling.", "The sums count the calculated bands' states within 1.2 eV of the band edges, with BoltzTraP2's limit on the Fermi function's argument (fd._FD_XMAX) set to 60. For the second set, our script finds the mean squared velocity at each energy in bins of 0.005 meV, on up to eight randomly shifted k-meshes.", "BoltzTraP2 interpolated the bands from 690 k-points that symmetry leaves distinct, and misses further points near the edges by about 1 meV. The crystal's lattice planes lie up to 12.5 Å apart, so each k-point near a band edge was put on a line of 12 across the zone, at right angles to those planes. As a check, the sums were repeated with lines of half as many, and with a Fourier series that is smoother from one line to the next, each time with other random shifts. That changes the given tables of Seebeck coefficients and conductivities by 5% or less, with a coefficient's size taken as at least 86 μV/K and at most 500. Any that it changes by over 5%, or doesn't give, is null, as is an axis's coefficient wherever its conductivity is. So is any mass or power factor that rests on one, or itself changes by over 10%, or whose best doping isn't settled.", "The undoped crystal's own electrons and holes change the coefficient by 10 μV/K or more up to 10¹⁸ per cm³ at 900 K, and the second set's often at heavier doping and lower temperature too. Those values hang on the gap, and on giving electrons and holes the same relaxation time.", "The undoped values hang on the gap, and the coefficient above all on the assumption that electrons and holes have the same relaxation time. At 900 K the two sets disagree even in its sign, so the bands alone don't settle it. At 600 K they hold only for a perfect crystal, since a real one's defects can outnumber so few carriers. At 300 K so few carriers cross the gap that they aren't given.", "The highest power factor is sought among the dopings of 10¹⁷ to 10²¹ per cm³ that give the coefficient the carriers' own sign, and leave the Fermi level within 0.5 eV of the gap. At 300 K its coefficient is under 100 μV/K in size, so the carriers' own conduction of heat would leave a poor thermoelectric.", "The remaining notes are on the crystal's structure and ground state.", "The crystal's relaxation began in space group Cmc2_1 with 6 atoms in the primitive cell, and ended within 0.03 Å of the higher symmetry of space group P6_3mc.", "The crystal lies 6 meV per atom above another structure of this formula, one from the Materials Project in space group P-3m1.", "At its size, the gap in r²SCAN+rVV10 is typically 20 to 40% too narrow, by our tests, and can be under half the real one."]}, "run_times": {"this_property": ["r²SCAN single point, 2 runs (6 atoms): 10 s (72 k-points) and 14 s (300 k-points) on 4 vCPUs.", "r²SCAN single point with band energies, 2 runs (6 atoms, 144 k-points): 11 s (bands at 13 k-points) and 24 s (bands at 154 k-points) on 4 vCPUs.", "r²SCAN+SOC single point with band energies, 6 runs (6 atoms, 128 k-points): from 11 s (bands at 12 k-points) to 28 s (bands at 125 k-points) on 16 vCPUs (AMD EPYC), summing to 2.1 min.", "r²SCAN+SOC single point with band energies, 2 runs (6 atoms, 128 k-points): 27 s (bands at 11 k-points) and 29 s (bands at 8 k-points) on 4 vCPUs (AMD EPYC).", "Gaussian-process model of a hybrid's correction to the bands, 3 runs: 2 to 3 s each on 4 vCPUs (Intel Xeon), summing to 8 s.", "HSE06+SOC single point with band energies, 2 runs (6 atoms, 30 k-points, light settings): 2.5 min (bands at 17 k-points) and 2.6 min (bands at 21 k-points) on 16 vCPUs (AMD EPYC).", "r²SCAN+SOC single point with band energies, 2 runs (6 atoms, 128 k-points, bands at 132 k-points): 28 to 32 s each on 16 vCPUs (Intel Xeon).", "BoltzTraP2, band interpolation and Boltzmann transport, 3 runs (6 atoms, 18 bands): from 28 s (573 irreducible k-points) to 36 s (690 irreducible k-points) on 4 vCPUs (AMD EPYC), summing to 95 s.", "Together these used 2.4 vCPU-hours."]}}